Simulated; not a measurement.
{"formula": "Ta2V2C3", "space_group": "C2/m", "property": "shifts of the vibrations at Γ with pressure", "method": {"name": "harmonic modes at Γ, from force constants by perturbation theory in r²SCAN, in cells with 2% less and more volume, with the shape and atoms relaxed", "program": "The DFT code, with our own scripts for the modes and their slopes", "known_error": "In our only test on a metal, Sb, the slope was nearly twice the measured one, while in 14 insulators without moments, half of 62 measured slopes, all under 10 cm⁻¹ per GPa, were met within 0.4."}, "notes": ["A Grüneisen parameter is −d ln ν/d ln V, and a slope is that times the frequency over the bulk modulus, both at zero pressure and 0 K.", "In our tests, two codes' Grüneisen parameters differed by up to 0.15 for lines above 170 cm⁻¹, and mostly by up to 0.4 for those from 90 to 150, and none under 90 was compared. For a line near 90 cm⁻¹ that pressure softens fast, they were −5.9 and −4.4.", "In our tests on 20 non-magnetic metals in r²SCAN, 1.5 times the k-points along each axis changed the highest line's Grüneisen parameter by 3% or less in 18, and by 10 and 14% in the other two.", "The cell's angles change too, so the axes' changes needn't add up to the volume's.", "The k-points can move a metal's low modes far: in our tests a denser mesh raised one by half in one metal, and made a large imaginary one real in another.", "The values leave out spin–orbit coupling."], "caution": "Some of these results are doubtful; see the notes after them.", "values": {"highest_mode_slope_cm-1_per_GPa": 3.9, "highest_mode_gruneisen_parameter": 1.33, "least_gruneisen_parameter_of_modes_from_50_cm-1": 0.55, "modes": [{"frequency_cm-1": 138, "symmetry": "Bg", "allowed_in": "Raman", "gruneisen_parameter": 1.6, "slope_cm-1_per_GPa": 0.9, "kinetic_energy_and_motion": "Ta 100%"}, {"frequency_cm-1": 139, "symmetry": "Ag", "allowed_in": "Raman", "gruneisen_parameter": 0.8, "slope_cm-1_per_GPa": 0.4, "kinetic_energy_and_motion": "Ta 97%"}, {"frequency_cm-1": 174, "symmetry": "Ag", "allowed_in": "Raman", "gruneisen_parameter": 0.87, "slope_cm-1_per_GPa": 0.6, "kinetic_energy_and_motion": "Ta 91%"}, {"frequency_cm-1": 205, "symmetry": "Au", "allowed_in": "infrared", "gruneisen_parameter": 1.73, "slope_cm-1_per_GPa": 1.4, "kinetic_energy_and_motion": "V 73%, Ta 25%"}, {"frequency_cm-1": 223, "symmetry": "Bu", "allowed_in": "infrared", "gruneisen_parameter": 1.52, "slope_cm-1_per_GPa": 1.4, "kinetic_energy_and_motion": "V 65%, Ta 26%"}, {"frequency_cm-1": 263, "symmetry": "Ag", "allowed_in": "Raman", "gruneisen_parameter": 0.55, "slope_cm-1_per_GPa": 0.6, "kinetic_energy_and_motion": "V 86%"}, {"frequency_cm-1": 274, "symmetry": "Bg", "allowed_in": "Raman", "gruneisen_parameter": 0.8, "slope_cm-1_per_GPa": 0.9, "kinetic_energy_and_motion": "V 97%"}, {"frequency_cm-1": 292, "symmetry": "Bu", "allowed_in": "infrared", "gruneisen_parameter": 1.17, "slope_cm-1_per_GPa": 1.4, "kinetic_energy_and_motion": "V 68%, Ta 26%"}, {"frequency_cm-1": 357, "symmetry": "Ag", "allowed_in": "Raman", "gruneisen_parameter": 1.91, "slope_cm-1_per_GPa": 2.7, "kinetic_energy_and_motion": "V 95%"}, {"frequency_cm-1": 609, "symmetry": "Bu", "allowed_in": "infrared", "gruneisen_parameter": 1.66, "slope_cm-1_per_GPa": 4.1, "kinetic_energy_and_motion": "C 93%; stretches Ta–C"}, {"frequency_cm-1": 619, "symmetry": "Au", "allowed_in": "infrared", "gruneisen_parameter": 1.14, "slope_cm-1_per_GPa": 2.8, "kinetic_energy_and_motion": "C 92%; stretches Ta–C"}, {"frequency_cm-1": 633, "symmetry": "Bg", "allowed_in": "Raman", "gruneisen_parameter": 1.18, "slope_cm-1_per_GPa": 3.0, "kinetic_energy_and_motion": "C 97%; stretches V–C and Ta–C"}, {"frequency_cm-1": 640, "symmetry": "Ag", "allowed_in": "Raman", "gruneisen_parameter": 1.19, "slope_cm-1_per_GPa": 3.1, "kinetic_energy_and_motion": "C 94%; stretches Ta–C and V–C"}, {"frequency_cm-1": 652, "symmetry": "Bu", "allowed_in": "infrared", "gruneisen_parameter": 1.41, "slope_cm-1_per_GPa": 3.7, "kinetic_energy_and_motion": "C 86%; stretches V–C and Ta–C"}, {"frequency_cm-1": 668, "symmetry": "Au", "allowed_in": "infrared", "gruneisen_parameter": 1.08, "slope_cm-1_per_GPa": 2.9, "kinetic_energy_and_motion": "C 99%; stretches Ta–C"}, {"frequency_cm-1": 691, "symmetry": "Bu", "allowed_in": "infrared", "gruneisen_parameter": 1.07, "slope_cm-1_per_GPa": 3.0, "kinetic_energy_and_motion": "C 93%; stretches Ta–C and V–C"}, {"frequency_cm-1": 711, "symmetry": "Ag", "allowed_in": "Raman", "gruneisen_parameter": 1.17, "slope_cm-1_per_GPa": 3.4, "kinetic_energy_and_motion": "C 97%; stretches V–C and Ta–C"}, {"frequency_cm-1": 732, "symmetry": "Bu", "allowed_in": "infrared", "gruneisen_parameter": 1.33, "slope_cm-1_per_GPa": 3.9, "kinetic_energy_and_motion": "C 99%; stretches Ta–C and V–C"}], "bulk_modulus_GPa": 249, "percent_change_of_axes_for_1_percent_of_volume": {"a": 0.31, "b": 0.31, "c": 0.39}}, "structure": {"cell": {"a": 10.317, "b": 3.064, "c": 5.201, "beta": 106.11}, "sites": [["Ta", "4i", 0.3832, 0, 0.1426], ["V", "4i", 0.1466, 0, 0.3519], ["C", "2a", 0, 0, 0], ["C", "4i", 0.2475, 0, 0.7471]], "relaxed_in": "r²SCAN", "starting_structure": "a calculated one from the Alexandria database"}, "ground_state": {"method": "r²SCAN", "program": "dft", "energy_above_hull_meV_per_atom": 2, "magnetic_order": "none"}, "notes_on_the_results": {"notes": ["If it's really a metal, free electrons largely hide the infrared lines.", "A separate calculation of its harmonic spectrum, by frozen waves, found no imaginary mode at its own wavevectors."]}, "run_times": {"this_property": ["r²SCAN relaxation in a fixed cell, 9 runs (7 atoms, 1,152 k-points): from 7 s to 26 s (both of those: 3 steps) on 16 vCPUs, summing to 2.4 min.", "r²SCAN DFPT Γ-point phonons with their ground state, 3 runs (7 atoms, 1,152 k-points): 5.9 to 15 min each on 16 vCPUs, summing to 32 min.", "Together these used 9.2 vCPU-hours."]}}